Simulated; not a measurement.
{"material": "anatase TiO₂ with 1 Sb for Ti and 1 N for O in 8 formula units, in the lowest arrangement found, stress-free", "wanted": "its permittivity, soft modes and gap, as a capacitor's dielectric", "series": ["anatase TiO₂ with 1 M for Ti and 1 N for O in 8 formula units, in the lowest arrangement found, stress-free: M changes", "anatase TiO₂ with n times 1 Sb for Ti and 1 N for O, in the lowest arrangement found, stress-free: the share changes"], "method": "Plane-wave PAW DFT in VASP 6.6.1 (a patched build, r10), at 0 K and without spin, in a neutral periodic cell, Ti₇SbO₁₅N. It has a cutoff of 600 eV, mostly the GW potentials, a correction for Pulay stress, and 8 k-points, moved a quarter of a step off Γ. The learned potential PET-MAD relaxed all 5 distinct arrangements of the added and missing atoms. It then searched for distortions from 184 shaken starts, and PBEsol relaxed its lowest 4 minima and went on from the lowest. The arrangements had two searches, of which the second and longer favoured symmetric ones, and replaced the first only if PBEsol put it 3 meV per formula unit lower. Each functional relaxed the atoms and the lattice itself, and went on downhill wherever a vibration at Γ was unstable, alone or with a strain, whose stiffness was taken from the learned potential. So only distortions with this cell's period were tried. Force constants are by central differences: along all 69 directions in PBEsol, and along the soft and polar ones (17 in r²SCAN+rVV10 and 17 in the LDA) in the others, with PBEsol's between the rest. Optical permittivities and Born charges are by perturbation theory, which VASP doesn't have for meta-GGAs. So each permittivity that is labelled r²SCAN+rVV10 has that functional's structure and forces, but PBEsol's optical part and Born charges on that structure. For fields of 1 MV/cm, the atoms are relaxed at fixed strain under the field's forces on their zero-field Born charges, with the symmetry that the field leaves. Gaps are on a finer mesh through Γ. A hybrid's is for the r²SCAN+rVV10 structure, as PBEsol's gap there plus the hybrid's change from it on a coarse mesh. The dielectric-dependent hybrid is PBE0 with its share of exact exchange set to 1 over PBEsol's mean optical permittivity there.", "definitions": "Permittivities are relative and at fixed strain, for one domain with classical ions at 0 K, and have no part from moving walls, hopping defects or carriers. a, b and c are the conventional axes of the ideal anatase structure, as this cell deforms them. Where it shears them, values along a, b and c are along the three perpendicular directions that lie nearest to them. A mean is a third of the trace. A numerical range is for every force constant being 0.1 eV/Å² stiffer or softer, and a permittivity is given as over a value where a direction that carries a dipole is too flat to resolve. The permittivity between two fields is the change in electric displacement over the change in field, each applied to the relaxed cell. An axis's soft mode is the lowest transverse vibration that gives at least a tenth of the ions' permittivity along it, or else the one that gives most. Where several give about a tenth, a slight change in the forces can change which that is. A negative frequency is an imaginary one. A polar distortion is one that allows a polarisation which the ions on their ideal sites wouldn't, and may be only a dopant's off-centring. Shifts are from the nearest ideal sites, less the anions' mean shift. Their polarisation has no part from the electrons, and includes that of the atoms that move around a dopant or vacancy, which isn't ferroelectricity. Space groups hold within 0.012 Å, and coordinations are Hoppe's effective ones. A cell's framework is the bonds of the cations on Ti's sites, up to 1.3 times each one's mean length. The cell counts as its phase while it keeps most of the ideal framework's bonds, gains few others, and keeps roughly its shape, so it may be tilted, distorted, or rebuilt around a dopant.", "known_errors": ["Against measurements, where the first method is judged by marks that were set beforehand. In these checks alone, a cell with any polar distortion counts as having a 1/ε of 0, since none of the measured crystals is ferroelectric.", "1/ε of rutile, anatase, SnO₂ and GeO₂ at room temperature, in r²SCAN+rVV10, PBEsol and the LDA: 7 values are off by a mean 27%, 31% and 21%, or with signs −23%, −31% and −19% (mark 20%). That misses.", "1/ε of rutile, titanates and BaZrO₃ under 50 K, in r²SCAN+rVV10, PBEsol and the LDA: 6 values are off by a mean 32%, 49% and 31%, or with signs −27%, −49% and −2.7% (mark 20%). That misses.", "1/ε between undoped oxides or their axes, in r²SCAN+rVV10, PBEsol and the LDA: 20 changes are off by 23%, 24% and 26% of their mean size (mark 50%); the sign is right in 20, 20 and 20 of 20 (mark 80%). That passes. Scored again afterwards, with each polar cell's own permittivity: 20 changes are off by 24%, 26% and 26% of their mean size; the sign is right in 20, 19 and 20 of 20.", "1/ε with doping or alloying, in rutile, perovskites and MgO, where Al in rutile has only a sign, in r²SCAN+rVV10, PBEsol and the LDA: 7 changes are off by 132%, 122% and 136% of their mean size (mark 50%); the sign is right in 8, 5 and 7 of 10 (mark 80%). That misses. Scored again afterwards, with each polar cell's own permittivity: 7 changes are off by 62%, 72% and 63% of their mean size; the sign is right in 8, 6 and 7 of 10.", "SrTiO₃'s permittivity between ±1 MV/cm at room temperature, from a fit that is probably extrapolated, and which of two directions in rutile a field lowers more, in r²SCAN+rVV10, PBEsol and the LDA: 1 value is off by 39%, 54% and 17%, or with signs 39%, 54% and 17% (mark 30%); the sign is right in 1, 1 and 1 of 1 (mark 100%). That misses.", "Undoped oxides' soft modes at room temperature, in r²SCAN+rVV10, PBEsol and the LDA: 11 values are off by a mean 17%, 27% and 15%, or with signs −14%, −27% and −9% (mark 15%). That misses.", "Undoped oxides' lattice constants at room temperature, in r²SCAN+rVV10, PBEsol and the LDA: 12 values are off by a mean 0.2%, 0.3% and 1.2%, or with signs −0.2%, −0.3% and −1.2% (mark 0.5%). That passes.", "Undoped oxides' optical permittivity, which for the first method is PBEsol's on its structure, in r²SCAN+rVV10, PBEsol and the LDA: 7 values are off by a mean 15%, 16% and 15%, or with signs 15%, 16% and 15% (mark 10%). That misses.", "Undoped oxides' gaps, mostly optical ones, in HSE06, the dielectric-dependent hybrid, r²SCAN+rVV10, PBEsol and the LDA: 18 values are off by a mean 8%, 6%, 29%, 42% and 40%, or with signs −2.6%, 3.0%, −29%, −42% and −40% (mark 10%); 11 changes are off by 38%, 20%, 38%, 48% and 43% of their mean size (mark 50%); the sign is right in 10, 11, 10, 9 and 10 of 11 (mark 80%). That passes.", "A ferroelectric cell's permittivity is that of one frozen domain. So a dopant or strain that makes it more polar can lower it here, and yet raise it at room temperature, by bringing the Curie point nearer. No such permittivity has a check against measurements.", "A finer k-mesh moved a soft mode's force constant by up to 0.1 eV/Å² in rutile, anatase and SrTiO₃, which is about 3% of a permittivity of 100, and 30% of one of 1,000. Equivalent axes can differ by as much. Four cases were repeated whole on finer meshes, which moved their gaps by under 1%.", "In the first 63 repeats in Quantum ESPRESSO, with other potentials, PBEsol's 1/ε differed by a median 3%. Soft crystals differed more: KTaO₃'s permittivity was about 330 here and 2,500 there, and BaO's 109 and 75.", "A doped cell is one arrangement, and not an average over them. So the arrangement, and the cell's shape, can decide the sign of a change, and of a trend with the share.", "The learned potential slightly favours polar forms. Of the first 135 cells that were searched again from another seed, two ended lower, by 1 and 4 meV per formula unit. "], "static_permittivity_along_a_b_c": {"r²SCAN+rVV10": [49.7, 48.5, 25.2], "PBEsol": [53.0, 54.5, 26.6], "LDA": [44.0, 43.9, 24.8]}, "mean_static_permittivity": {"r²SCAN+rVV10": 41.1, "PBEsol": 44.7, "LDA": 37.6}, "optical_permittivity_along_a_b_c": {"PBEsol on the r²SCAN+rVV10 structure": [6.76, 6.4, 6.31], "PBEsol": [6.76, 6.38, 6.32], "LDA": [6.78, 6.4, 6.32]}, "along b (the most polarisable axis in PBEsol)": {"static_permittivity's_numerical_range": {"r²SCAN+rVV10": [47.6, 49.6], "PBEsol": [53.2, 56.1], "LDA": [43.2, 44.8]}, "permittivity_between_fields_of_±1_MV_per_cm": {"r²SCAN+rVV10": 48.0, "PBEsol": 53.4, "LDA": 43.5}, "polarisation_gained_in_each_field_uC_per_cm2": {"r²SCAN+rVV10": [4.16, 4.16], "PBEsol": [4.64, 4.64], "LDA": [3.77, 3.77]}, "energy_stored_in_each_field_J_per_cm3": {"r²SCAN+rVV10": [2.07, 2.07], "PBEsol": [2.29, 2.29], "LDA": [1.87, 1.87]}}, "soft_mode_along_a_b_c_per_cm": {"r²SCAN+rVV10": [259, 258, 323], "PBEsol": [241, 147, 308], "LDA": [255, 253, 323]}, "its_share_of_the_ions'_permittivity": {"r²SCAN+rVV10": [0.46, 0.49, 0.24], "PBEsol": [0.1, 0.11, 0.27], "LDA": [0.47, 0.47, 0.22]}, "the_cell's_lowest_and_highest_optical_vibration_per_cm": {"PBEsol": [62, 895]}, "gap_eV": {"r²SCAN+rVV10": 1.84, "PBEsol": 1.53, "LDA": 1.47, "HSE06": 2.84, "dielectric-dependent hybrid": 2.77}, "dielectric-dependent_hybrid's_share_of_exact_exchange": 0.154, "space_group": {"r²SCAN+rVV10": "Cm, whose arrangement is itself polar", "PBEsol": "Cm, whose arrangement is itself polar", "LDA": "Cm, whose arrangement is itself polar"}, "a_b_c_A": {"r²SCAN+rVV10": [3.805, 3.79, 9.658], "PBEsol": [3.801, 3.788, 9.701], "LDA": [3.772, 3.759, 9.617]}, "angles_deg": {"r²SCAN+rVV10": [90.0, 90.0, 90.0], "PBEsol": [90.0, 90.0, 90.0], "LDA": [90.0, 90.0, 90.0]}, "volume_per_formula_unit_A3": {"r²SCAN+rVV10": 34.83, "PBEsol": 34.92, "LDA": 34.09}, "mean_polar_shift_of_Ti_along_a_b_c_A": {"r²SCAN+rVV10": [-0.003, 0.0, -0.017], "PBEsol": [-0.001, 0.0, -0.017], "LDA": [-0.002, 0.0, -0.016]}, "polarisation_of_the_ions'_shifts_by_formal_charges_uC_per_cm2": {"r²SCAN+rVV10": 3.0, "PBEsol": 3.0, "LDA": 2.7}, "what_explains_them_in_r²SCAN+rVV10": {"by_element": {"Ti": {"mean_bond_A": 1.952, "shortest_bond_A": 1.863, "coordination": 5.9, "largest_shift_A": 0.1, "mean_PBEsol_born_charge_along_a_b_c_e": [6.27, 6.17, 5.63]}, "Sb": {"mean_bond_A": 1.987, "shortest_bond_A": 1.952, "coordination": 6.0, "largest_shift_A": 0.02, "mean_PBEsol_born_charge_along_a_b_c_e": [5.7, 5.46, 5.32]}, "O": {"largest_shift_A": 0.08, "mean_PBEsol_born_charge_along_a_b_c_e": [-3.0, -3.16, -2.75]}, "N": {"largest_shift_A": 0.06, "mean_PBEsol_born_charge_along_a_b_c_e": [-4.63, -1.24, -3.53]}}, "framework's_bonds": {"ideal": 48, "lost": 0, "new": 0}, "valence_edge": {"over_the_mean_potential_at_the_oxygen_cores_eV": 123.09, "elements'_shares": {"N": 0.45, "O": 0.43, "Ti": 0.11}}, "conduction_edge": {"over_the_mean_potential_at_the_oxygen_cores_eV": 124.93, "elements'_shares": {"Ti": 0.98}}}, "changes": {"from": "anatase TiO₂, stress-free", "1000 over the mean static permittivity": {"r²SCAN+rVV10": 3.3, "PBEsol": 3.1, "LDA": 4.2, "methods_agree_on_the_sign": "yes"}, "the permittivity between fields of ±1 MV/cm along the most polarisable axis": {"r²SCAN+rVV10": -9.3, "PBEsol": -9.2, "LDA": -9.6, "methods_agree_on_the_sign": "yes"}, "the gap, in eV": {"r²SCAN+rVV10": -0.71, "PBEsol": -0.61, "LDA": -0.64, "HSE06": -0.85, "dielectric-dependent hybrid": -0.73, "methods_agree_on_the_sign": "yes"}}, "r²SCAN+rVV10_structure": {"cell_A": [[3.805, 3.79, 0.0], [3.805, -3.79, 0.0], [0.0, 0.0, -9.658]], "fractional_positions": {"Ti": "0.0030 0.5030 0.4926; 0.5130 0.0130 0.5016; 0.2500 0.2437 0.2507; 0.9927 0.0022 0.0070; 0.7426 0.2426 0.7494; 0.7437 0.7500 0.2507; 0.5022 0.4927 0.0070", "Sb": "0.2527 0.7527 0.7490", "O": "0.9980 0.4980 0.2904; 0.0026 0.5026 0.7038; 0.9990 0.0051 0.7987; 0.4967 0.9967 0.2868; 0.2488 0.2463 0.0447; 0.2537 0.2521 0.4531; 0.9970 0.9983 0.2085; 0.2482 0.7482 0.5383; 0.2441 0.7441 0.9584; 0.5051 0.4990 0.7987; 0.7568 0.2568 0.5416; 0.7463 0.7488 0.0447; 0.7521 0.7537 0.4531; 0.7481 0.2481 0.9598; 0.4983 0.4970 0.2085", "N": "0.5052 0.0052 0.7026"}}, "run_times": ["a search with the learned potential PET-MAD (24 atoms): 111 s on 16 vCPUs (AMD EPYC).", "a search with the learned potential PET-MAD (24 atoms): 137 s on 32 vCPUs (AMD EPYC).", "PBEsol relaxation in VASP, 5 runs (24 atoms): 138 to 229 s each on 16 vCPUs (AMD EPYC, Intel Xeon).", "PBEsol forces on displaced atoms in VASP, 4 runs (24 atoms): 750 to 1,489 s each on 16 vCPUs (AMD EPYC, Intel Xeon).", "r²SCAN+rVV10 relaxation in VASP (24 atoms): 871 s on 16 vCPUs (AMD EPYC).", "PBEsol permittivity and Born charges by perturbation theory in VASP, 2 runs (24 atoms): 748 to 915 s each on 16 vCPUs (AMD EPYC).", "r²SCAN+rVV10 forces on displaced atoms in VASP, 3 runs (24 atoms): 501 to 1,407 s each on 16 vCPUs (AMD EPYC, Intel Xeon).", "r²SCAN+rVV10 relaxation under constant forces in VASP (24 atoms): 769 s on 16 vCPUs (AMD EPYC).", "r²SCAN+rVV10 levels on a fine mesh in VASP (24 atoms): 539 s on 16 vCPUs (AMD EPYC).", "PBEsol relaxation under constant forces in VASP (24 atoms): 242 s on 16 vCPUs (AMD EPYC).", "PBEsol levels on a fine mesh in VASP, 2 runs (24 atoms): 338 to 358 s each on 16 vCPUs (AMD EPYC).", "LDA relaxation in VASP (24 atoms): 197 s on 16 vCPUs (AMD EPYC).", "LDA forces on displaced atoms in VASP, 2 runs (24 atoms): 89 to 775 s each on 16 vCPUs (AMD EPYC, Intel Xeon).", "LDA permittivity and Born charges by perturbation theory in VASP (24 atoms): 856 s on 16 vCPUs (AMD EPYC).", "LDA relaxation under constant forces in VASP (24 atoms): 161 s on 16 vCPUs (AMD EPYC).", "LDA levels on a fine mesh in VASP (24 atoms): 320 s on 16 vCPUs (AMD EPYC).", "HSE06 single point in VASP (24 atoms): 788 s on 32 vCPUs (AMD EPYC).", "dielectric-dependent hybrid single point in VASP (24 atoms): 660 s on 32 vCPUs (AMD EPYC)."]}